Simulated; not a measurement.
{"formula": "Sb2O2(CO3)", "space_group": "Cm", "property": "infrared spectrum", "method": {"name": "r²SCAN+rVV10, from the harmonic vibrations at Γ and the Born charges, with the response to a field in r²SCAN", "program": "dft", "known_error": "In our tests of r²SCAN on 200 measured infrared and Raman lines of 41 crystals, half of the frequencies were within 1.6% and nine in ten within 7%, soft ones worst, but no intensity was compared with a measurement."}, "notes": ["By symmetry, the optical modes are 11A′ + 10A″, seen in both Raman and infrared spectra.", "Only a few kinds of bond are examined in naming a mode's motion, so it may also stretch others.", "The lines are at their harmonic, transverse frequencies. Stability away from Γ wasn't calculated. Intensities are areas, averaged over directions and for a mole of the formula as it's written. A relative one has the largest as 100. Brackets give the direction of the field that is absorbed. Only the main shares of the kinetic energy are given.", "The values leave out spin–orbit coupling.", "The remaining notes are on the crystal's structure and ground state.", "The gap in r²SCAN+rVV10 is typically 20 to 30% too narrow, by our tests."], "structure": {"cell": {"a": 5.548, "b": 12.503, "c": 4.148, "beta": 128.42}, "sites": [["Sb", "4b", 0, 0.1573, 0], ["C", "2a", 0.4412, 0, 0.759], ["O", "2a", 0.7044, 0, 0.0999], ["O", "4b", 0.3082, 0.0911, 0.5891], ["O", "4b", 0.3671, 0.2503, 0.2397]], "relaxed_in": "r²SCAN+rVV10", "starting_structure": "a calculated one from the Alexandria database"}, "values": {"infrared_active_lines": 21, "strongest_line_cm-1": 1341, "its_intensity_km_per_mol": 2610, "total_intensity_km_per_mol": 9077, "highest_polar_longitudinal_frequency_cm-1": 1571, "lines": [{"frequency_cm-1": 90, "symmetry": "A″ (∥ b)", "relative_intensity": 1, "raman_active": true, "kinetic_energy": "Sb 70%, O 29%"}, {"frequency_cm-1": 105, "symmetry": "A′ (⊥ b)", "relative_intensity": 6, "raman_active": true, "kinetic_energy": "O 80%", "motion": "shifts CO₃ groups"}, {"frequency_cm-1": 140, "symmetry": "A″ (∥ b)", "relative_intensity": 0, "raman_active": true, "kinetic_energy": "O 57%, Sb 43%"}, {"frequency_cm-1": 143, "symmetry": "A′ (⊥ b)", "relative_intensity": 0, "raman_active": true, "kinetic_energy": "O 63%, Sb 36%"}, {"frequency_cm-1": 152, "symmetry": "A″ (∥ b)", "relative_intensity": 5, "raman_active": true, "kinetic_energy": "O 50%, Sb 45%"}, {"frequency_cm-1": 165, "symmetry": "A′ (⊥ b)", "relative_intensity": 6, "raman_active": true, "kinetic_energy": "O 58%, Sb 42%"}, {"frequency_cm-1": 191, "symmetry": "A′ (⊥ b)", "relative_intensity": 6, "raman_active": true, "kinetic_energy": "O 78%, Sb 19%"}, {"frequency_cm-1": 198, "symmetry": "A″ (∥ b)", "relative_intensity": 6, "raman_active": true, "kinetic_energy": "O 65%, Sb 29%"}, {"frequency_cm-1": 262, "symmetry": "A″ (∥ b)", "relative_intensity": 9, "raman_active": true, "kinetic_energy": "O 85%, Sb 15%", "motion": "turns CO₃ groups"}, {"frequency_cm-1": 305, "symmetry": "A′ (⊥ b)", "relative_intensity": 14, "raman_active": true, "kinetic_energy": "O 66%, Sb 19%", "motion": "shifts CO₃ groups"}, {"frequency_cm-1": 324, "symmetry": "A″ (∥ b)", "relative_intensity": 1, "raman_active": true, "kinetic_energy": "O 93%"}, {"frequency_cm-1": 382, "symmetry": "A″ (∥ b)", "relative_intensity": 0, "raman_active": true, "kinetic_energy": "O 85%, Sb 15%"}, {"frequency_cm-1": 393, "symmetry": "A′ (⊥ b)", "relative_intensity": 16, "raman_active": true, "kinetic_energy": "O 76%, Sb 24%"}, {"frequency_cm-1": 637, "symmetry": "A′ (⊥ b)", "relative_intensity": 50, "raman_active": true, "kinetic_energy": "O 94%", "motion": "stretches Sb–O"}, {"frequency_cm-1": 652, "symmetry": "A′ (⊥ b)", "relative_intensity": 6, "raman_active": true, "kinetic_energy": "O 91%", "motion": "bends CO₃ groups"}, {"frequency_cm-1": 740, "symmetry": "A″ (∥ b)", "relative_intensity": 7, "raman_active": true, "kinetic_energy": "O 93%", "motion": "bends CO₃ groups"}, {"frequency_cm-1": 764, "symmetry": "A″ (∥ b)", "relative_intensity": 28, "raman_active": true, "kinetic_energy": "O 90%", "motion": "stretches Sb–O"}, {"frequency_cm-1": 808, "symmetry": "A′ (⊥ b)", "relative_intensity": 2, "raman_active": true, "kinetic_energy": "C 80%, O 20%", "motion": "bends CO₃ groups"}, {"frequency_cm-1": 1104, "symmetry": "A′ (⊥ b)", "relative_intensity": 11, "raman_active": true, "kinetic_energy": "O 97%", "motion": "stretches C–O symmetrically"}, {"frequency_cm-1": 1341, "symmetry": "A″ (∥ b)", "relative_intensity": 100, "raman_active": true, "kinetic_energy": "C 71%, O 29%", "motion": "stretches C–O antisymmetrically"}, {"frequency_cm-1": 1500, "symmetry": "A′ (⊥ b)", "relative_intensity": 73, "raman_active": true, "kinetic_energy": "C 69%, O 31%", "motion": "stretches C–O antisymmetrically"}]}, "ground_state": {"method": "r²SCAN+rVV10", "program": "dft", "energy_above_hull_meV_per_atom": 57, "magnetic_order": "none"}, "notes_on_the_results": {"notes": ["The Born charges, as means over directions and each element's atoms, are 3.80 for Sb, 2.83 for C and −2.08 for O. A line's dipole needn't follow from the mean Born charges, since their principal values run from 0.02 to 4.66 for C and from −4.01 to −0.86 for O."]}, "run_times": {"this_property": ["r²SCAN+rVV10 finite-difference Γ-point phonons with their ground state (8 atoms, 90 k-points): 54 s on 16 vCPUs (Intel Xeon).", "r²SCAN DFPT permittivity and Born charges with their ground state (8 atoms, 90 k-points, further k-points of its own for the field's response): 15 s on 16 vCPUs (Intel Xeon).", "Together these used 18 vCPU-minutes."]}}